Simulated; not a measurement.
{"formula": "ScZr4", "space_group": "Imma", "property": "plasma frequency and Fermi velocity", "method": {"name": "r²SCAN", "program": "The DFT code and BoltzTraP2 26.3.1", "known_error": "In our tests on 28 metals, its plasma frequencies missed the measured ones by 13% in the median and were mostly too high, most of all in the magnets Fe and FeSn, at 1.7 and 2.6 times the measured."}, "notes": ["BoltzTraP2 interpolated the bands from 1173 irreducible k-points. The sums over the Fermi surface are at 300 K, without spin–orbit coupling. The plasma frequency is Drude's, unscreened. All electrons are taken to have one mean free path λ, which isn't calculated. Correlations that make electrons heavier are left out."], "values": {"plasma_frequency_eV": 2.79, "rms_fermi_velocity_1e5_m_per_s": 2.92, "resistivity_times_mean_free_path_1e-16_ohm_m2": 21.0, "lowest_plasma_frequency_eV": 1.79, "highest_plasma_frequency_eV": 3.52, "resistivity_times_mean_free_path_along_best_axis_1e-16_ohm_m2": 14.2, "resistivity_times_mean_free_path_along_worst_axis_1e-16_ohm_m2": 43.1}, "structure": {"cell": {"a": 4.957, "b": 6.336, "c": 14.893}, "sites": [["Sc", "4e", 0, 0.25, 0.3921], ["Zr", "4a", 0, 0, 0], ["Zr", "4e", 0, 0.25, 0.604], ["Zr", "8h", 0, 0.0042, 0.7978]], "relaxed_in": "r²SCAN", "starting_structure": "a calculated one from the Alexandria database"}, "ground_state": {"method": "r²SCAN", "program": "dft", "energy_above_hull_meV_per_atom": 50, "magnetic_order": "none"}, "notes_on_the_results": {"notes": ["The plasma frequency is 3.52 eV along b, 2.79 along a and 1.79 along c, with a root mean square of 2.79. On their own k-mesh, these sums have 0.82 states per eV and atom at the Fermi level.", "The resistivity times λ is 14.2 × 10⁻¹⁶ Ω m² along b, 20.3 along a and 43.1 along c, with a harmonic mean of 21.0."]}, "run_times": {"this_property": ["r²SCAN single point with band energies, 7 runs (10 atoms, 200 k-points): from 7 s (bands at 65 k-points) to 34 s (bands at 1,173 k-points) on 16 vCPUs, summing to 2.5 min.", "BoltzTraP2, band interpolation and Boltzmann transport, 4 runs (10 atoms, 11 bands): from 3 s (65 irreducible k-points) to 10 s (1,173 irreducible k-points) on 4 vCPUs (AMD EPYC), summing to 20 s.", "Together these used 42 vCPU-minutes."]}}